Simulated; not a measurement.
{"material": "amorphous Hf₀.₈Sc₀.₂O₁.₉ on monolayer WSe₂", "family": "amorphous insulators on monolayer channels", "design": {"channel": "WSe2", "host": "Hf", "guest": "Sc", "share": 0.2, "nitrogen": 0}, "what": "one cell of amorphous Hf₀.₈Sc₀.₂O₁.₉", "formula": "Hf24Sc6O57", "method": "Quenched from the melt with the learned potential PET-MAD, which also gave the vibrations, and relaxed with its cell in r²SCAN (our DFT code). The gap with vibrations is from one snapshot, so its difference from the gap at rest is noisy. A gap is at Γ. It passes over one filled level for every 20 anions, and up to as many empty ones that are spread over fewer than ten atoms. The optical permittivity is from r²SCAN in VASP.", "check_against_measurements": {"summary": "This method failed its check, against 20 barriers for holes by photoemission on MoS₂ and WS₂ of one or more layers. A change of insulator was 1.31 eV off (root mean square), where 0.5 was allowed and predicting no change gives 1.28. The values were 1.0 eV off, and the worst, one each of TiO₂ and ZnO, 2.5 eV. Three changes of channel on silica were 0.95 eV off, against 0.57. Six conduction edges by internal photoemission were from 0.4 eV too low to 1.4 eV too high. These figures are from before hydrogen was tethered to the anions in the melt. The channel's gap, which the barrier for electrons subtracts, is unchecked, as are the density, the permittivity and the bonds.", "properties": {}}, "caveats": ["By our own rule, a cell is partly crystallised if its cations' strongest Bragg peak is over half a perfect crystal's. Glassy ones have 0.15 to 0.4 of it, and some lie between.", "The hybrid's gaps of these glasses can miss those of real films by about 2 eV either way. Silica's is 9.9 eV against a measured 8.9 (Afanas'ev and Stesmans, 2000)."], "quench_ps": 13.8, "partly_crystallised": false, "density_g_cm3": 7.757, "optical_permittivity_zz": 4.011, "gap_ev": {"r2scan": 4.472, "hse06": 5.591, "dielectric_dependent_pbe0": 6.342, "dielectric_dependent_pbe0_with_vibrations": 6.024}, "cations": {"Hf": {"anions_around": 6.125, "median_bond_angstrom": 2.082}, "Sc": {"anions_around": 5.833, "median_bond_angstrom": 2.129}}, "largest_force_left_ev_angstrom": 0.052, "structure_from_learned_potential": {"lattice_angstrom": [[10.558, 0.0, 0.0], [0.0, 10.558, 0.0], [0.0, 0.0, 10.558]], "sites_fractional": [["O", 0.7486, 0.9643, 0.5542], ["O", 0.2204, 0.3682, 0.016], ["O", 0.5722, 0.0646, 0.7068], ["Hf", 0.2957, 0.7595, 0.8068], ["O", 0.9867, 0.9201, 0.9973], ["Hf", 0.2134, 0.6755, 0.3204], ["O", 0.588, 0.506, 0.6697], ["O", 0.7276, 0.467, 0.4555], ["O", 0.1294, 0.662, 0.742], ["Hf", 0.839, 0.3701, 0.103], ["O", 0.0243, 0.0294, 0.2119], ["O", 0.7789, 0.1049, 0.1449], ["O", 0.2209, 0.5016, 0.2598], ["Hf", 0.6084, 0.6767, 0.1064], ["O", 0.5189, 0.3229, 0.8487], ["Hf", 0.902, 0.3389, 0.7746], ["O", 0.5401, 0.103, 0.0059], ["O", 0.7726, 0.2219, 0.6847], ["Hf", 0.4638, 0.5933, 0.5429], ["Hf", 0.1435, 0.915, 0.1155], ["O", 0.9334, 0.3484, 0.2783], ["O", 0.9622, 0.8906, 0.7224], ["O", 0.5533, 0.566, 0.2482], ["O", 0.2533, 0.886, 0.2792], ["O", 0.1377, 0.6429, 0.4854], ["Sc", 0.8879, 0.0577, 0.6738], ["O", 0.0067, 0.249, 0.0507], ["Hf", 0.3543, 0.0356, 0.6449], ["O", 0.0861, 0.7354, 0.1839], ["O", 0.4252, 0.9131, 0.7988], ["O", 0.977, 0.6832, 0.9367], ["Hf", 0.9102, 0.6749, 0.1207], ["O", 0.9536, 0.1548, 0.5011], ["Hf", 0.5865, 0.4069, 0.3285], ["O", 0.7717, 0.5433, 0.1159], ["O", 0.7929, 0.2697, 0.9362], ["O", 0.9983, 0.898, 0.457], ["O", 0.6421, 0.7157, 0.5212], ["Sc", 0.119, 0.5448, 0.924], ["O", 0.697, 0.2279, 0.4047], ["O", 0.3008, 0.5908, 0.9022], ["Sc", 0.1492, 0.4877, 0.6215], ["Hf", 0.6071, 0.0915, 0.506], ["Sc", 0.5837, 0.8481, 0.6814], ["O", 0.5018, 0.8213, 0.1616], ["O", 0.228, 0.8797, 0.6573], ["O", 0.5485, 0.6032, 0.9502], ["Hf", 0.8598, 0.3209, 0.4505], ["Hf", 0.0791, 0.0646, 0.3879], ["O", 0.3839, 0.7037, 0.4048], ["Hf", 0.5995, 0.1437, 0.1853], ["Hf", 0.3193, 0.2671, 0.4257], ["Hf", 0.9028, 0.0883, 0.0127], ["O", 0.788, 0.0164, 0.864], ["O", 0.437, 0.4311, 0.445], ["Hf", 0.8053, 0.8059, 0.4488], ["O", 0.3355, 0.5041, 0.662], ["Hf", 0.7638, 0.5715, 0.6399], ["Hf", 0.4642, 0.5001, 0.8213], ["O", 0.8196, 0.749, 0.2775], ["Sc", 0.3746, 0.0148, 0.9492], ["Hf", 0.1263, 0.361, 0.1818], ["Hf", 0.8575, 0.8189, 0.8723], ["Hf", 0.0697, 0.7869, 0.6035], ["O", 0.6667, 0.3255, 0.1692], ["O", 0.0006, 0.1584, 0.8155], ["O", 0.5759, 0.0165, 0.3277], ["Hf", 0.1631, 0.224, 0.9071], ["O", 0.445, 0.187, 0.548], ["Sc", 0.4405, 0.8727, 0.3284], ["O", 0.7305, 0.744, 0.7521], ["O", 0.3008, 0.1359, 0.8052], ["O", 0.8983, 0.6883, 0.5585], ["O", 0.2373, 0.0838, 0.4953], ["Hf", 0.6358, 0.1805, 0.8432], ["O", 0.7636, 0.7777, 0.0342], ["O", 0.4768, 0.9306, 0.531], ["O", 0.2636, 0.8511, 0.9729], ["O", 0.4518, 0.7045, 0.7056], ["O", 0.2169, 0.0861, 0.0341], ["O", 0.1795, 0.3504, 0.512], ["O", 0.1812, 0.2165, 0.2934], ["O", 0.0055, 0.4948, 0.0877], ["O", 0.8176, 0.4984, 0.807], ["O", 0.0909, 0.395, 0.8015], ["O", 0.9261, 0.4259, 0.5996], ["O", 0.462, 0.2521, 0.2791]]}, "structure_after_r2scan": {"lattice_angstrom": [[10.574, 0.023, -0.04], [0.023, 10.645, 0.106], [-0.04, 0.106, 10.395]], "sites_fractional": [["O", 0.7483, 0.9656, 0.5536], ["O", 0.2256, 0.362, 0.0187], ["O", 0.5727, 0.0636, 0.7078], ["Hf", 0.2971, 0.7567, 0.8061], ["O", 0.986, 0.9209, 0.9962], ["Hf", 0.2156, 0.673, 0.3186], ["O", 0.5917, 0.5091, 0.6783], ["O", 0.7231, 0.4655, 0.4595], ["O", 0.1289, 0.6598, 0.7416], ["Hf", 0.8364, 0.3735, 0.0994], ["O", 0.0226, 0.0329, 0.2047], ["O", 0.777, 0.1092, 0.1485], ["O", 0.2227, 0.4997, 0.2616], ["Hf", 0.6077, 0.6807, 0.1078], ["O", 0.5227, 0.3225, 0.8512], ["Hf", 0.9073, 0.3351, 0.7748], ["O", 0.5405, 0.1014, 0.004], ["O", 0.7758, 0.2245, 0.6795], ["Hf", 0.4696, 0.5903, 0.5421], ["Hf", 0.1421, 0.9121, 0.1138], ["O", 0.9277, 0.3471, 0.2783], ["O", 0.9636, 0.8912, 0.72], ["O", 0.5535, 0.5726, 0.2548], ["O", 0.252, 0.8848, 0.2792], ["O", 0.1347, 0.643, 0.4826], ["Sc", 0.8891, 0.0589, 0.6741], ["O", 0.0083, 0.2519, 0.0489], ["Hf", 0.3531, 0.0333, 0.6449], ["O", 0.0849, 0.7334, 0.184], ["O", 0.4275, 0.9082, 0.8009], ["O", 0.9744, 0.6875, 0.9358], ["Hf", 0.9087, 0.6741, 0.1213], ["O", 0.9538, 0.1553, 0.4993], ["Hf", 0.5855, 0.408, 0.3265], ["O", 0.77, 0.5452, 0.1194], ["O", 0.7943, 0.2659, 0.9353], ["O", 0.9975, 0.8999, 0.4533], ["O", 0.6428, 0.7172, 0.5204], ["Sc", 0.1142, 0.5479, 0.9186], ["O", 0.6928, 0.2294, 0.403], ["O", 0.2982, 0.5885, 0.9052], ["Sc", 0.1508, 0.4869, 0.6195], ["Hf", 0.6053, 0.0906, 0.5049], ["Sc", 0.5822, 0.8448, 0.6819], ["O", 0.4984, 0.8251, 0.1573], ["O", 0.2289, 0.8768, 0.6551], ["O", 0.5462, 0.6045, 0.9532], ["Hf", 0.8554, 0.3205, 0.4535], ["Hf", 0.0775, 0.0681, 0.3851], ["O", 0.3835, 0.7036, 0.4065], ["Hf", 0.5974, 0.1491, 0.1832], ["Hf", 0.3201, 0.269, 0.423], ["Hf", 0.9059, 0.0899, 0.0214], ["O", 0.7898, 0.0187, 0.8638], ["O", 0.4392, 0.4287, 0.4474], ["Hf", 0.8041, 0.808, 0.4494], ["O", 0.3381, 0.5045, 0.6626], ["Hf", 0.7671, 0.5715, 0.6459], ["Hf", 0.4628, 0.4978, 0.8263], ["O", 0.8187, 0.7478, 0.2784], ["Sc", 0.3771, 0.0068, 0.9533], ["Hf", 0.1256, 0.3642, 0.18], ["Hf", 0.8564, 0.8252, 0.8723], ["Hf", 0.0698, 0.7872, 0.6011], ["O", 0.6638, 0.3299, 0.1638], ["O", 0.0038, 0.1573, 0.8153], ["O", 0.5709, 0.0196, 0.325], ["Hf", 0.1672, 0.2213, 0.9092], ["O", 0.443, 0.1836, 0.5463], ["Sc", 0.439, 0.8726, 0.3291], ["O", 0.7318, 0.7424, 0.754], ["O", 0.3019, 0.1309, 0.8059], ["O", 0.8985, 0.6894, 0.5608], ["O", 0.2348, 0.0837, 0.4945], ["Hf", 0.6374, 0.1787, 0.8427], ["O", 0.7618, 0.7797, 0.0349], ["O", 0.4764, 0.9303, 0.5311], ["O", 0.2601, 0.8484, 0.9716], ["O", 0.4513, 0.7029, 0.7039], ["O", 0.2206, 0.0813, 0.0371], ["O", 0.1812, 0.3519, 0.51], ["O", 0.1794, 0.2174, 0.2917], ["O", 0.0041, 0.496, 0.0858], ["O", 0.8276, 0.495, 0.8139], ["O", 0.0951, 0.3932, 0.8008], ["O", 0.9284, 0.426, 0.5987], ["O", 0.4593, 0.2571, 0.2749]]}, "run_times": ["r²SCAN and HSE06 on the channel in our DFT code, 2 runs (3 to 12 atoms): 24 to 45 s each on 16 vCPUs (AMD EPYC, Intel Xeon).", "melt, quench and vibrations of the glass with PET-MAD, 6 runs (87 atoms): 2,039 to 2,196 s each on 4 vCPUs (AMD EPYC).", "r²SCAN relaxation of the glass in our DFT code, 6 runs (87 atoms): 123 to 295 s each on 16 vCPUs (AMD EPYC, Intel Xeon).", "levels of the glass in our DFT code, once with HSE06 and twice with dielectric-dependent PBE0, 6 runs (87 atoms): 292 to 955 s each on 16 vCPUs (AMD EPYC, Intel Xeon).", "melt and quench of the film with PET-MAD, 16 runs (128 atoms): 948 to 3,147 s each on 4 vCPUs (AMD EPYC, Intel Xeon).", "relaxation of the sheet on the film with PET-MAD and D3, 16 runs (164 atoms): 314 to 752 s each on 4 vCPUs (AMD EPYC, Intel Xeon).", "r²SCAN+rVV10 relaxation of the stack in our DFT code, 16 runs (164 atoms): 110 to 326 s each on 16 vCPUs (AMD EPYC, Intel Xeon)."]}